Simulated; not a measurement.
{"formula": "C8H9NS", "space_group": "P2_1/c", "property": "Bader charges", "method": {"name": "r²SCAN+rVV10, with Bader's analysis of the density", "program": "our DFT code", "known_error": "In our tests on over 100 crystals, our DFT code's and VASP's mean charges of an element differed by 0.01 e in the median, and by about 0.3 e at most, in perchlorates, where our DFT code's match a calculation with all the electrons."}, "notes": ["Sites are numbered by element in the order of the structure's list, and are given only where an element's atoms differ by 0.05 e or more.", "A Bader charge is not an oxidation state: in a salt it's usually smaller, and in an alloy it also counts how the atoms share the space.", "Our own script averages the atoms' charges, and gives any maximum of the density on a bond between two like atoms of a non-metal or metalloid to those atoms.", "The remaining notes are on the crystal's structure and ground state.", "In a crystal of molecules, the gap in r²SCAN+rVV10 was typically 35 to 45% narrower than by G₀W₀ in our tests."], "structure": {"cell": {"a": 7.054, "b": 10.783, "c": 9.635, "beta": 95.25}, "sites": [["C", "4e", 0.036, 0.0314, 0.186], ["C", "4e", 0.0747, 0.6937, 0.1145], ["C", "4e", 0.1104, 0.1458, 0.3972], ["C", "4e", 0.1455, 0.5828, 0.3285], ["C", "4e", 0.1675, 0.061, 0.2985], ["C", "4e", 0.202, 0.6636, 0.2278], ["C", "4e", 0.2452, 0.1944, 0.5122], ["C", "4e", 0.3578, -0.0018, 0.3141], ["H", "4e", 0.0774, 0.5346, 0.6095], ["H", "4e", 0.1168, 0.7563, 0.0346], ["H", "4e", 0.1151, 0.0931, 0.6536], ["H", "4e", 0.2455, 0.5569, 0.4159], ["H", "4e", 0.2978, 0.1867, 0.7258], ["H", "4e", 0.3444, 0.7022, 0.2374], ["H", "4e", 0.3482, 0.5906, 0.8687], ["H", "4e", 0.4078, 0.5211, 0.7124], ["H", "4e", 0.4651, 0.054, 0.3738], ["N", "4e", 0.2175, 0.1563, 0.6388], ["S", "4e", 0.4125, 0.203, 0.9775]], "relaxed_in": "r²SCAN+rVV10", "starting_structure": "a measured one from the Crystallography Open Database"}, "values": {"mean_charges_e": {"C": 0.0, "H": 0.14, "N": -1.28, "S": -0.02}, "charges_of_unlike_sites_e": {"C1": -0.06, "C2": -0.05, "C3": -0.05, "C4": -0.06, "C5": -0.01, "C6": -0.04, "C7": 0.3, "C8": -0.03, "H1": 0.05, "H2": 0.06, "H3": 0.46, "H4": 0.06, "H5": 0.47, "H6": 0.08, "H7": 0.04, "H8": 0.03, "H9": 0.04}, "mean_basin_volumes_Å3": {"C": 10.4, "H": 5.8, "N": 15.8, "S": 31.6}}, "ground_state": {"method": "r²SCAN+rVV10", "program": "our DFT code", "energy_above_hull_meV_per_atom": 137, "magnetic_order": "none"}, "run_times": {"this_property": ["Our DFT code, r²SCAN+rVV10 single point with Bader charges (76 atoms, 60 k-points): 46 s on 16 vCPUs (AMD EPYC)."]}}